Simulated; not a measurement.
{"formula": "SrAg2GeF8", "space_group": "P2/m", "property": "effective masses", "method": {"name": "r²SCAN without spin–orbit coupling or phonons, as the bare bands' conductivity masses, averaged over each edge's carriers at 300 K", "program": "The DFT code and BoltzTraP2 26.3.1"}, "notes": ["A carrier's mass is the harmonic mean over directions.", "The distance to the next band is the least at one k-point, among the states within 0.1 eV of the edge.", "Values are capped at 50 mₑ. A heavier mass is only rough, and the interpolation's noise can make it far too light.", "The remaining notes are on the crystal's structure and ground state.", "r²SCAN puts Cu's and Ag's filled d levels too high, so such a compound's gap is typically 1 to 2 eV too narrow, and can close."], "caution": "Some of these results are doubtful; see the notes after them.", "structure": {"cell": {"a": 4.37, "b": 7.218, "c": 5.602, "beta": 96.47}, "sites": [["Ag", "2i", 0, 0.2575, 0], ["Sr", "1g", 0.5, 0, 0.5], ["Ge", "1h", 0.5, 0.5, 0.5], ["F", "2m", -0.0013, 0, 0.2587], ["F", "2n", 0.1477, 0.5, 0.3045], ["F", "4o", 0.3754, 0.3146, 0.6866]], "relaxed_in": "r²SCAN", "starting_structure": "a calculated one from the Alexandria database"}, "values": {"electron_mass_mₑ": 0.55, "electron_masses_by_direction_mₑ": {"normal to the ab plane": 0.51, "along b": 0.54, "along a": 0.63}, "electron_density_of_states_mass_mₑ": 0.55, "effective_density_of_conduction_states_at_300_K_per_cm3": 1e+19, "conduction_bottom_at": "Γ", "distance_to_the_next_conduction_band_eV": 2.94, "hole_mass_mₑ": 13, "hole_masses_by_direction_mₑ": {"along b": 6.3, "at 3° from c": 16, "at 3° from the normal to the bc plane": "over 50"}, "hole_density_of_states_mass_mₑ": 13, "effective_density_of_valence_states_at_300_K_per_cm3": 1.2e+21, "valence_top_at": "Γ", "distance_to_the_next_valence_band_eV": 0.19}, "ground_state": {"method": "r²SCAN", "program": "dft", "energy_above_hull_meV_per_atom": 69, "magnetic_order": "none"}, "notes_on_the_results": {"notes": ["Holes, whose edge lies at Γ: 6.30 mₑ along b, 16.1 at 3° from c and 110 at 3° from the normal to the bc plane, with a harmonic mean of 13.0. Their density-of-states mass, with all bands and valleys, is 13.2 mₑ. At the edge's own wavevector, the next band lies 0.34 eV lower. Among the states within 0.1 eV of the edge, that vertical distance falls to about 0.19 eV.", "The gap of these bands, 2.19 eV, is well under HSE06's with spin–orbit coupling, 3.66, so their edges may be other states than the real ones, or have other shapes."], "on_the_method": {"known_error": "We have no test on bands as narrow as its holes', whose masses depend strongly on the functional, and whose real carriers often hop as small polarons."}}, "run_times": {"this_property": ["r²SCAN single point with band energies, 5 runs (12 atoms, 48 k-points): from 9 s (bands at 320 k-points) to 11 s (bands at 191 k-points) on 16 vCPUs (AMD EPYC), summing to 51 s.", "BoltzTraP2, band interpolation and Boltzmann transport (12 atoms, 3 bands, 417 irreducible k-points): 7 s on 4 vCPUs (AMD EPYC).", "Together these used 14 vCPU-minutes."]}}